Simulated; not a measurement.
{"conductor": "CuAl2 (θ phase)", "boundary": "(101)[010] symmetric tilt boundary", "disorientation_deg": 77, "guest": "W in place of Cu", "series": ["The resistance that guests add to the (101)[010] symmetric tilt boundary of CuAl2 (θ phase)", "The resistance that W adds to conductors' grain boundaries"], "method": "Landauer transmission at zero bias between two semi-infinite perfect crystals, from plane-wave PAW DFT in our DFT code, in r²SCAN, PBEsol and LAK (the meta-GGA of Lebeda, Aschebrock and Kümmel), all on one structure. The junction's potential comes from a slab of 81 atoms, with about 15 Å or more of each crystal, k-points that span 38 Å or more, a Gaussian smearing of 0.1 eV and no search for lower electronic states. Each crystal's potential comes from a bulk run of its own. The plane waves fade out smoothly around 450 eV in r²SCAN, 360 eV in PBEsol and 570 eV in LAK. The conductance per area, G, is averaged over the electrons' energies at 300 K, with the atoms at rest, and is summed over 2,012 inequivalent k-points in r²SCAN, which the program refined. With G₁ and G₂ the perfect crystals' ballistic conductances, the specific resistance is 1/G − (1/G₁ + 1/G₂)/2, a formula that takes the arriving electrons' directions to be randomised. 1 fΩ m² is 10⁻¹⁵ Ω m². Those sizes and methods are of the cell with 4.34 guests per nm². The clean boundary has the same cutoffs, in its own repeat.", "structure_found_by": "The clean boundary is flat, ordered and at 0 K. 2,770 trials on interatomic potentials, ranked by the learned potential PET-MAD, proposed its forms, at the crystal's own composition. r²SCAN relaxed the best in a periodic bicrystal, whose boundaries are about 13 Å apart, and this is the lowest that ended soundly, or the simplest that ties with it. It was then set between two perfect crystals at r²SCAN's lattice, which were held at the offset of that bicrystal's grains, and r²SCAN relaxed the 21 Å between them again, in a slab with about 7 Å or more of each. At 1.08 guests per nm², a learned potential proposed the guest's sites, r²SCAN relaxed 4 of them, and the lowest sound one was taken. Each denser cell starts from that site in a smaller repeat, with no new search, so it needn't be the lowest form at its coverage, and whether it would form wasn't calculated. Every cell was relaxed as a bicrystal with guests at one of its two boundaries, whose grains could part and slide, and then between perfect crystals as the clean one was. The guests are an ordered array, and not a random one. The dilute guest had no moment over 0.1 μB, so no cell has spin.", "tests": "On 15 ordered grain boundaries in 11 conductors, 25 Å of each crystal in the slab changed the resistance by at most 0.5%. Relaxing a region about 10 Å thicker around each of those boundaries changed its resistance by at most 2%. As a second code, SIESTA with TBtrans repeated 200 of our smaller ordered boundaries in PBEsol, on the same structures and by the same formula. Of those, 95 had a guest, and 183 were drawn at random. It gave no result on 2 more. Our DFT code's whole resistance differed from SIESTA's by a median 1.3%, and by at most 20%. In seven null tests, in which the guest was the host's own atom in a shaken supercell, the resistance came within 1.5% of the clean boundary's, and our margin for a real change is twice that. Without the refined run, what the guests add in the main method moved by a median 0.2% of the clean boundary's resistance, and by at most 3%, in 51 cells of 19 cases. A null test at copper's coherent twin was then 3.6% off, so without that run the margin is 7% at a boundary that reflects under a tenth.", "lab_check": "We found no usable measurement of what a known amount of an impurity adds to a boundary's resistance. On elemental metals' clean boundaries this method missed its lab check, as in earlier studies, since real polycrystals resisted up to several times as much.", "the_dilute_site": {"about": "In r²SCAN, PBEsol and RPBE, on r²SCAN's structures, scaled to each method's lattice, at a fixed length and at 0 K. A negative energy favours the boundary over the guest's lowest such site in the bulk. In 20 tests, twice the area moved such an energy by about 0.04 eV on average (3 to 6% of the mean size), and by 0.2 eV at most. The lab check above isn't of these energies.", "sort": "in place of Cu", "distance_from_the_boundary's_plane_A": 0.01, "segregation_energy_eV": {"r²SCAN": -0.13, "PBEsol": -0.1, "RPBE": -0.11}}, "by_coverage": [{"guests_per_nm2": 1.08, "guests'_spacing_along_their_rows_and_between_those_A": [9.8, 9.5], "doubts": ["Some of these results are doubtful; see the notes after them."], "results": {"r²SCAN": {"specific_resistance_fOhm_m2": 0.905, "conductance_per_fOhm_m2": 0.5184, "perfect_crystal's_ballistic_conductance_per_fOhm_m2": 0.977, "percent_of_channels_reflected": 46.9, "program's_estimate_of_the_k_sum's_error_in_the_conductance_percent": 0.8}, "PBEsol": {"specific_resistance_fOhm_m2": 0.847, "conductance_per_fOhm_m2": 0.5449, "perfect_crystal's_ballistic_conductance_per_fOhm_m2": 1.01, "percent_of_channels_reflected": 46.2, "program's_estimate_of_the_k_sum's_error_in_the_conductance_percent": 0.8}, "LAK": {"specific_resistance_fOhm_m2": 0.93, "conductance_per_fOhm_m2": 0.5065, "perfect_crystal's_ballistic_conductance_per_fOhm_m2": 0.957, "percent_of_channels_reflected": 47.1, "program's_estimate_of_the_k_sum's_error_in_the_conductance_percent": 0.8}}, "clean_boundary's_specific_resistance_fOhm_m2": {"r²SCAN": 0.669, "PBEsol": 0.637, "LAK": 0.677}, "added_resistance_fOhm_m2": {"r²SCAN": 0.237, "PBEsol": 0.21, "LAK": 0.253}, "added_as_percent_of_the_clean": {"r²SCAN": 35, "PBEsol": 33, "LAK": 37}, "agreement": "All 3 methods with a value have it raise the resistance, by 33% to 37%.", "in_r²SCAN": {"guest's_neighbours_within_1.25_times_its_shortest_bonds_A": {"Al": [2.54, 2.55, 2.59, 2.62, 2.62, 2.67, 2.69, 2.69], "Cu": [2.55, 2.55]}, "widening_over_the_clean_boundary_A": 0.09, "grains'_slide_from_the_start_A": 0.0, "largest_change_in_a_distance_under_3.5_A_from_the_start_A": 0.03, "guest's_Bader_charge_e": -3.49}, "notes_on_the_results": {"doubts": ["In r²SCAN and PBEsol and LAK this cell or the clean one lacks the second, refined self-consistent run, so their difference is less sure."]}}, {"guests_per_nm2": 4.34, "guests'_spacing_along_their_rows_and_between_those_A": [4.9, 4.7], "doubts": ["Some of these results are doubtful; see the notes after them."], "results": {"r²SCAN": {"specific_resistance_fOhm_m2": 2.45, "conductance_per_fOhm_m2": 0.2874, "perfect_crystal's_ballistic_conductance_per_fOhm_m2": 0.976, "percent_of_channels_reflected": 70.6, "program's_estimate_of_the_k_sum's_error_in_the_conductance_percent": 0.8}, "PBEsol": {"specific_resistance_fOhm_m2": 2.22, "conductance_per_fOhm_m2": 0.3116, "perfect_crystal's_ballistic_conductance_per_fOhm_m2": 1.01, "percent_of_channels_reflected": 69.2, "program's_estimate_of_the_k_sum's_error_in_the_conductance_percent": 0.8}, "LAK": {"specific_resistance_fOhm_m2": 2.51, "conductance_per_fOhm_m2": 0.281, "perfect_crystal's_ballistic_conductance_per_fOhm_m2": 0.957, "percent_of_channels_reflected": 70.6, "program's_estimate_of_the_k_sum's_error_in_the_conductance_percent": 0.8}}, "clean_boundary's_specific_resistance_fOhm_m2": {"r²SCAN": 0.669, "PBEsol": 0.637, "LAK": 0.677}, "added_resistance_fOhm_m2": {"r²SCAN": 1.79, "PBEsol": 1.58, "LAK": 1.84}, "added_as_percent_of_the_clean": {"r²SCAN": 267, "PBEsol": 248, "LAK": 271}, "agreement": "All 3 methods with a value have it raise the resistance, by 248% to 271%.", "in_r²SCAN": {"guest's_neighbours_within_1.25_times_its_shortest_bonds_A": {"Al": [2.44, 2.46, 2.47, 2.49, 2.59, 2.59, 2.74, 2.74], "Cu": [2.69, 2.69]}, "widening_over_the_clean_boundary_A": 0.49, "grains'_slide_from_the_start_A": 0.01, "largest_change_in_a_distance_under_3.5_A_from_the_start_A": 0.71, "guest's_Bader_charge_e": -4.38}, "notes_on_the_results": {"doubts": ["From its start at the searched site the grains slid by 0.0 Å, and neighbours' distances changed by up to 0.7 Å. So the boundary has changed its form, and the added resistance includes that.", "In r²SCAN and PBEsol and LAK this cell or the clean one lacks the second, refined self-consistent run, so their difference is less sure."]}}], "the_boundary": {"about": "In r²SCAN, for the clean boundary in the periodic bicrystal. A bond joins unlike atoms within 3.2 Å. An atom is disturbed if its neighbours lie, as a root mean square, over a tenth of the shortest bond from their places in either grain. So small an energy is sensitive to the k-points. ", "lattice_constants_A": [6.001, 6.001, 4.8], "energy_J_m2": 0.232, "excess_volume_A3_per_A2": 0.16, "repeat's_area_A2": 23.1, "the_boundary's_plane_is": "a mirror", "disturbed_atoms_per_nm2": 13.0, "net_bonds_missing_per_nm2": 0.0, "shortest_distances_A": {"bicrystal": {"Al–Al": 2.66, "Al–Cu": 2.4, "Cu–Cu": 2.41}, "bulk": {"Al–Al": 2.7, "Al–Cu": 2.56, "Cu–Cu": 2.4}}}, "structure_at_4.34_guests_per_nm2": {"guest's_place_among_the_atoms_between_counted_from_0": 17, "repeat_in_the_plane_A": [[3.0007, 3.8423, 0.0], [-3.0007, 3.8423, 0.0]], "lower_crystal": {"fills_the_heights_below_A": 2.904, "vectors_A": [[3.0007, 3.8423, 0.0], [-3.0007, 3.8423, 0.0], [0.0, 2.9978, 3.7484]], "atoms_A": [["Cu", 2.983, 5.41, 3.841], ["Cu", 2.983, 6.909, 5.715], ["Al", 6.94, 3.914, 3.5], ["Al", 2.028, 4.562, 6.055], ["Al", 3.939, 3.063, 4.181], ["Al", 5.028, 5.413, 5.375]]}, "atoms_between_A": [["Al", 0.939, 3.905, 3.491], ["Cu", -0.019, 1.559, 3.84], ["Al", -2.064, 3.064, 4.187], ["Al", -0.976, 5.408, 5.379], ["Cu", -0.018, 3.061, 5.701], ["Al", 2.023, 4.553, 6.056], ["Al", -2.076, 3.051, 7.233], ["Cu", -0.022, 4.555, 7.585], ["Al", 0.931, 2.185, 7.926], ["Al", 2.006, 4.498, 9.098], ["Cu", -0.025, 6.034, 9.514], ["Al", -0.952, 3.687, 9.729], ["Al", 0.988, 2.184, 11.074], ["Cu", 0.016, 7.594, 11.361], ["Al", 1.236, 5.485, 11.586], ["Al", -1.249, 3.668, 13.518], ["Al", 1.744, 3.185, 13.519], ["W", -0.041, 1.514, 13.519], ["Al", 1.237, 5.486, 15.451], ["Cu", 0.016, 7.594, 15.676], ["Al", 0.988, 2.184, 15.963], ["Al", -0.952, 3.687, 17.308], ["Cu", -0.025, 6.034, 17.523], ["Al", 2.007, 4.498, 17.939], ["Al", 0.931, 2.186, 19.111], ["Cu", -0.022, 4.556, 19.452], ["Al", -2.076, 3.052, 19.804], ["Al", 2.023, 4.554, 20.981], ["Cu", -0.018, 3.062, 21.336], ["Al", -0.976, 5.409, 21.658], ["Al", -2.064, 3.065, 22.85], ["Cu", -0.019, 1.56, 23.197], ["Al", 0.939, 3.906, 23.546]], "upper_crystal": {"fills_the_heights_above_A": 24.134, "vectors_A": [[-3.0007, -3.8423, 0.0], [3.0007, -3.8423, 0.0], [0.0, -2.9978, 3.7484]], "atoms_A": [["Cu", -3.018, 2.223, 17.574], ["Cu", -3.018, 0.724, 19.448], ["Al", -6.974, 3.718, 17.234], ["Al", -2.062, 3.07, 19.788], ["Al", -3.974, 4.569, 17.914], ["Al", -5.063, 2.22, 19.108]]}}, "run_times": ["r²SCAN relaxation between two leads, in our DFT code (57 atoms): 10 s on one H200.", "r²SCAN relaxation of a bicrystal and its third vector, in our DFT code (168 atoms): 213 s on 32 vCPUs (Intel Xeon).", "r²SCAN relaxation of a bicrystal and its third vector, in our DFT code (168 atoms): 11 s on one H200.", "r²SCAN relaxation between two leads, in our DFT code, 2 runs (57 to 228 atoms): 147 to 166 s each on 32 vCPUs (AMD EPYC, Intel Xeon).", "r²SCAN transmission in our DFT code, 2 runs (81 to 324 atoms): 78 to 341 s each on one H100.", "PBEsol transmission in our DFT code, 2 runs (81 to 324 atoms): 63 to 250 s each on one H100.", "LAK transmission in our DFT code, 2 runs (81 to 324 atoms): 111 to 449 s each on one H100.", "r²SCAN transmission in our DFT code (81 atoms): 820 s on 32 vCPUs (Intel Xeon).", "PBEsol transmission in our DFT code (81 atoms): 2,052 s on 32 vCPUs (Intel Xeon).", "LAK transmission in our DFT code (81 atoms): 1,171 s on 32 vCPUs (AMD EPYC).", "r²SCAN relaxation of a bicrystal and its third vector, in our DFT code, 2 runs (42 atoms): 17 to 39 s each on 16 vCPUs (AMD EPYC)."]}